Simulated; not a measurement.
{"property": "binding energies and charge levels of a defect pair", "host": "monoclinic HfO₂", "formula": "HfO2", "space_group": "P2_1/c", "defect": "Lu on a site of Hf next to Si on a site of Hf", "symbol": "Lu_Hf–Si_Hf", "method": "The defects' values and the gaps are calculated by DFT, and not measured. The main ones are the hybrid HSE06's, with PBE0's and r²SCAN's beside them where those were obtained. The program is the DFT code, a plane-wave PAW code, at 420 eV, with one mean-value k-point in each supercell. In every functional the cell is held at r²SCAN's lattice, and the host's sites and the distances between them are r²SCAN's. At each charge r²SCAN relaxed many starts in the small cell (sites, bonds made or broken, spins and random moves), and the best of those in the main cell. HSE06 then relaxed the best few at the charges that might be stable, with further starts where a carrier might settle on one atom. PBE0, whose gap is wider, relaxed HSE06's lowest states again. Charged cells have Kumagai and Oba's correction (Phys. Rev. B 89, 195205), by our own code, with the static permittivity. Band edges are the perfect crystal's in the same functional, a hybrid's from a coarse mesh plus r²SCAN's change to a fine one, and they aren't shifted to the measured gap. As a check of the size, r²SCAN's lowest structures were relaxed again in the large cell. There is no spin–orbit coupling, dispersion term or vibrational energy. Each run's spin is collinear and fixed. Open shells with no net spin were tried only on dangling bonds in a covalent crystal, or where some moments had turned over by themselves. Holes on separate anions were mostly tried only with parallel spins, so their net spin is undecided.", "known_error": "Against 60 measured levels of pairs, most of them in Si and none a deep one in an oxide, this method's HSE06 missed by 0.09 eV on average and by at most 0.42, so close levels or spins may be in the wrong order, and 14 of the 60 came out metastable or at or beyond a band's edge. Against 18 measured binding energies HSE06 missed by 0.21 eV on average and by at most 0.74, nearly always binding too strongly. Other functionals' values weren't checked against measurements. Levels in wide-gap oxides and nitrides are probably less sure, since they move with the share of exact exchange. The large cell moved about 95% of r²SCAN's levels and bindings by 0.09 eV or less, though it tends to move a layered host's further. Searching 61 defects again, with three times the random moves, found a lower state in HSE06 for 5 of them, by 0.2 to 0.5 eV, and at 7 of 183 stable charges.", "definitions": "The two parts are nearest neighbours of their kinds of site, and an interstitial lies beside its partner or on an atom beside it. A binding energy is the separate parts' energy less the pair's, so it's positive where they attract. At a fixed charge the parts share it in the cheapest way that their counted states allow, which may leave a hole (h⁺) or an electron (e⁻) to the crystal. At a given Fermi level each has its own stable charge, and electrons come and go at that level. A neutral defect is the lowest of its neutral state and its charged ones with their carriers given to the crystal, at the band's edge or self-trapped. Each charge has the lowest sites, shape and spin that were found for it, so a level may join states on unlike sites. Levels are thermodynamic. Stable charges, structures and unlabelled values are HSE06's. A level at or just beyond an edge is of a localised state, and may lie inside the real gap, above all where HSE06's is too narrow. Another functional's values are for the same charges, from its own valence band, and may lie outside its own gap. They're left out where no such state was obtained in it, or its lowest isn't counted. A state isn't counted if a carrier has over 30% of its weight spread on the far half of the atoms, so shallow, hydrogen-like levels are missing, and such a donor or acceptor shows as charged across the gap. Nor is one in which the host breaks down at an extreme charge, by joining its anions with more holes than the parts bring or by further atoms leaving their sites, though most that have a milder charge's shape do count, as do most pairs with v_O at +2. Such states weren't searched in full. A state's energy is its cell's less the perfect cell's, with its electrons exchanged at the valence band's top and no reservoir for its atoms. Its nearest atoms are in Å from its middle. An atom's moment is the spin in its share of the cell, which can be a neighbour's dangling bond's. A small v is a vacancy.", "notes_with_values_in_HSE06_unless_they_name_another_method": ["Some of these results are doubtful; see the notes after them."], "band_gap_eV": {"HSE06": 5.69, "PBE0": 6.45, "r2SCAN": 4.59}, "binding_energies": {"at_fixed_charge": [{"reaction": "Lu_Hf(0) + Si_Hf(+1) → Lu_Hf–Si_Hf(+1)", "doubt": "Undecided, since in HSE06 it would move by +1.1 eV with the rearranged states that aren't counted.", "binding_eV": {"HSE06": 0.61, "PBE0": 0.61}}, {"reaction": "Lu_Hf(-1) + Si_Hf(+1) → Lu_Hf–Si_Hf(0)", "binding_eV": {"HSE06": 0.64, "PBE0": 0.65, "r2SCAN": 0.59, "r2SCAN_in_the_large_cell": 0.59}}, {"reaction": "Lu_Hf(-1) + Si_Hf(0) → Lu_Hf–Si_Hf(-1)", "binding_eV": {"HSE06": 0.36, "PBE0": 0.36, "r2SCAN": 0.34, "r2SCAN_in_the_large_cell": 0.35}}, {"reaction": "Lu_Hf(-1) + Si_Hf(-1) → Lu_Hf–Si_Hf(-2)", "binding_eV": {"HSE06": 0.09, "PBE0": 0.07, "r2SCAN": 0.09, "r2SCAN_in_the_large_cell": 0.08}}, {"reaction": "Lu_Hf(-1) + Si_Hf(-2) → Lu_Hf–Si_Hf(-3)", "binding_eV": {"HSE06": -0.17, "PBE0": -0.17, "r2SCAN": -0.17, "r2SCAN_in_the_large_cell": -0.17}}], "by_fermi_level_in_HSE06": [{"fermi_level": "the host's own trapped hole's", "reaction": "Lu_Hf(+1) + Si_Hf(+1) + e⁻ → Lu_Hf–Si_Hf(+1)", "doubt": "Undecided, since in HSE06 it would move by +0.3 eV with the rearranged states that aren't counted.", "binding_eV": {"HSE06": 0.48}}, {"fermi_level": "mid-gap", "reaction": "Lu_Hf(-1) + Si_Hf(0) → Lu_Hf–Si_Hf(-1)", "binding_eV": {"HSE06": 0.36}}, {"fermi_level": "the conduction band's bottom", "reaction": "Lu_Hf(-1) + Si_Hf(-2) → Lu_Hf–Si_Hf(-3)", "binding_eV": {"HSE06": -0.17}}], "between_neutral_defects_in_HSE06": {"binding_eV": {"HSE06": 0.85}, "with_their_carriers_in_the_crystal": []}}, "stable_charges_in_HSE06": [1, 0, -1, -2, -3], "charge_transition_levels": [{"transition": "(+1/0)", "above_valence_band_eV": {"HSE06": 0.45, "PBE0": 0.83}, "below_conduction_band_in_HSE06_eV": 5.24}, {"transition": "(0/-1)", "above_valence_band_eV": {"HSE06": 0.98, "PBE0": 1.36, "r2SCAN": 0.36, "r2SCAN_in_the_large_cell": 0.32}, "below_conduction_band_in_HSE06_eV": 4.7}, {"transition": "(-1/-2)", "above_valence_band_eV": {"HSE06": 4.97, "PBE0": 5.39, "r2SCAN": 4.14, "r2SCAN_in_the_large_cell": 4.2}, "below_conduction_band_in_HSE06_eV": 0.71}, {"transition": "(-2/-3)", "above_valence_band_eV": {"HSE06": 5.25, "PBE0": 5.63, "r2SCAN": 4.59, "r2SCAN_in_the_large_cell": 4.57}, "below_conduction_band_in_HSE06_eV": 0.44}], "parts_alone": {"Lu_Hf": {"stable_charges_in_HSE06": [1, 0, -1], "charge_transition_levels": [{"transition": "(+1/0)", "above_valence_band_eV": {"HSE06": 0.24, "PBE0": 0.62}, "below_conduction_band_in_HSE06_eV": 5.45}, {"transition": "(0/-1)", "above_valence_band_eV": {"HSE06": 0.49, "PBE0": 0.87}, "below_conduction_band_in_HSE06_eV": 5.2}]}, "Si_Hf": {"stable_charges_in_HSE06": [1, 0, -1, -2], "charge_transition_levels": [{"transition": "(+1/0)", "above_valence_band_eV": {"HSE06": 0.7, "PBE0": 1.07, "r2SCAN": 0.11, "r2SCAN_in_the_large_cell": 0.09}, "below_conduction_band_in_HSE06_eV": 4.99}, {"transition": "(0/-1)", "above_valence_band_eV": {"HSE06": 4.7, "PBE0": 5.1, "r2SCAN": 3.89, "r2SCAN_in_the_large_cell": 3.93}, "below_conduction_band_in_HSE06_eV": 0.98}, {"transition": "(-1/-2)", "above_valence_band_eV": {"HSE06": 4.99, "PBE0": 5.39, "r2SCAN": 4.33, "r2SCAN_in_the_large_cell": 4.33}, "below_conduction_band_in_HSE06_eV": 0.69}]}}, "states": [{"method": "HSE06", "charge": 1, "stable_for_fermi_levels_eV": [0.0, 0.45], "net_spin_μB": 2, "structure": "One Lu lies on a 7-fold site of Hf, with 7 O at 2.12 to 2.54 Å. One Si lies 0.40 Å from a 7-fold site of Hf, with 6 O at 1.75 to 1.89 Å. Those two atoms are 4.10 Å apart. Its largest moments, in μB, are 0.88 on O and 0.76 on O.", "energy_eV": {"HSE06": 16081.436}, "of_which_Kumagai_Oba_correction_eV": -0.144, "nearest_atoms": ["Lu -1.45 1.39 0.37", "Si 1.45 -1.39 -0.37", "O -0.09 -2.22 -0.33", "O 2.40 -2.64 -1.26", "O 0.77 -0.60 -1.84", "O 2.17 -2.18 1.12", "O 2.83 -0.20 -0.76", "O 0.65 -0.01 0.64", "O -0.20 2.93 -0.39", "O -2.11 -0.12 -1.07", "O -0.62 2.08 2.30", "O -3.03 2.57 1.42", "O -2.56 -0.17 1.62", "O -2.61 2.50 -1.27", "O 2.84 0.10 1.85"], "next_state_found": {"method": "HSE06", "higher_by_eV": {"HSE06": 0.1}, "net_spin_μB": 2, "structure": "One Si lies 0.56 Å from a 7-fold site of Hf, with 5 O at 1.65 to 1.82 Å. One Lu lies on a 7-fold site of Hf, with 7 O at 2.13 to 2.73 Å. Those two atoms are 4.12 Å apart. Its largest moments, in μB, are 0.75 on O, 0.72 on O and 0.36 on O."}}, {"method": "HSE06", "charge": 0, "stable_for_fermi_levels_eV": [0.45, 0.98], "net_spin_μB": 1, "structure": "One Si lies 0.46 Å from a 7-fold site of Hf, with 5 O at 1.67 to 1.84 Å. One Lu lies on a 7-fold site of Hf, with 7 O at 2.12 to 2.85 Å. Those two atoms are 4.07 Å apart. Its largest moments, in μB, are 0.48 on O and 0.48 on O.", "energy_eV": {"HSE06": 16081.887}, "of_which_Kumagai_Oba_correction_eV": 0, "nearest_atoms": ["Si 1.37 -1.47 -0.30", "Lu -1.37 1.47 0.30", "O -0.11 -2.22 -0.38", "O 1.03 -0.04 0.62", "O 2.46 -2.51 -1.26", "O 0.88 -0.56 -1.79", "O 2.13 -2.35 1.12", "O -0.14 3.03 -0.44", "O -0.53 2.12 2.21", "O -2.02 -0.05 -1.13", "O -2.95 2.63 1.34", "O -2.52 2.56 -1.34", "O -2.48 -0.11 1.55", "O 3.26 0.09 -1.17", "O 2.85 0.13 1.69"], "next_state_found": {"method": "HSE06", "higher_by_eV": {"HSE06": 0.03}, "net_spin_μB": 1, "structure": "One Lu lies on a 7-fold site of Hf, with 7 O at 2.12 to 2.72 Å. One Si lies 0.35 Å from a 7-fold site of Hf, with 6 O at 1.76 to 1.97 Å. Those two atoms are 4.06 Å apart. Its largest moments, in μB, are 0.55 on O and 0.41 on O."}}, {"method": "HSE06", "charge": -1, "stable_for_fermi_levels_eV": [0.98, 4.97], "net_spin_μB": 0, "structure": "One Si lies 0.54 Å from a 7-fold site of Hf, with 4 O at 1.63 to 1.70 Å. One Lu lies on a 7-fold site of Hf, with 7 O at 2.12 to 2.32 Å. Those two atoms are 3.01 Å apart.", "energy_eV": {"HSE06": 16082.869}, "of_which_Kumagai_Oba_correction_eV": 0.309, "nearest_atoms": ["Si -0.96 0.16 -1.15", "Lu 0.96 -0.16 1.15", "O 0.30 -0.83 -0.89", "O -0.35 1.53 -1.87", "O -0.99 0.78 0.43", "O -1.99 -0.77 -2.12", "O -0.24 -1.74 1.89", "O 1.69 1.35 2.57", "O 2.59 -1.34 0.11", "O 2.10 1.41 -0.11", "O 2.15 -1.26 2.81", "O -2.72 -1.44 0.28", "O -2.77 1.53 -2.88", "O -3.35 1.51 0.05"], "next_state_found": {"method": "HSE06", "higher_by_eV": {"HSE06": 0.07}, "net_spin_μB": 0, "structure": "One Lu lies on a 7-fold site of Hf, with 7 O at 2.13 to 2.38 Å. One Si lies on a 7-fold site of Hf, with 5 O at 1.70 to 1.91 Å. Those two atoms are 3.68 Å apart."}}, {"method": "HSE06", "charge": -2, "stable_for_fermi_levels_eV": [4.97, 5.25], "net_spin_μB": 1, "structure": "One Lu lies on a 7-fold site of Hf, with 7 O at 2.13 to 2.33 Å. One Si lies 0.61 Å from a 7-fold site of Hf, with 3 O at 1.65 to 1.68 Å. Those two atoms are 2.93 Å apart. Its largest moments, in μB, are 0.60 on Si.", "energy_eV": {"HSE06": 16087.843}, "of_which_Kumagai_Oba_correction_eV": 0.772, "nearest_atoms": ["Lu -0.98 0.29 -1.05", "Si 0.98 -0.29 1.05", "O -0.22 0.85 1.01", "O 0.34 -1.58 1.91", "O 0.83 -0.86 -0.52", "O 0.28 1.87 -1.73", "O -1.64 -1.22 -2.47", "O -2.54 1.47 0.04", "O -2.11 1.39 -2.69", "O -2.07 -1.31 0.23", "O 2.26 1.44 2.73", "O 3.31 -1.38 0.06", "O 2.74 1.53 -0.08", "O 2.78 -1.30 2.97"], "next_state_found": {"method": "HSE06", "higher_by_eV": {"HSE06": 0.03}, "net_spin_μB": 1, "structure": "One Si lies 0.63 Å from a 7-fold site of Hf, with 3 O at 1.64 to 1.69 Å. One Lu lies on a 7-fold site of Hf, with 7 O at 2.12 to 2.35 Å. Those two atoms are 3.72 Å apart. Its largest moments, in μB, are 0.60 on Si."}}, {"method": "HSE06", "charge": -3, "stable_for_fermi_levels_eV": [5.25, 5.69], "net_spin_μB": 0, "structure": "One Si lies 0.51 Å from a 7-fold site of Hf, with 3 O at 1.72 to 1.84 Å. One Lu lies on a 7-fold site of Hf, with 7 O at 2.13 to 2.37 Å. Those two atoms are 3.70 Å apart.", "energy_eV": {"HSE06": 16093.092}, "of_which_Kumagai_Oba_correction_eV": 1.47, "nearest_atoms": ["Si 1.20 1.38 -0.27", "Lu -1.20 -1.38 0.27", "O -0.21 0.40 -0.43", "O 0.47 2.76 0.54", "O 0.88 1.98 -1.98", "O 0.62 -2.44 0.58", "O -1.92 -2.89 -1.20", "O -0.46 -0.71 2.27", "O -2.85 -0.21 1.31", "O -2.35 -2.97 1.48", "O -2.42 -0.28 -1.44", "O 3.49 2.52 -1.35", "O 2.47 -0.41 1.47", "O 2.94 -0.49 -1.45", "O 2.96 2.43 1.68", "Hf -0.82 0.81 -2.35"], "next_state_found": {"method": "HSE06", "higher_by_eV": {"HSE06": 0.06}, "net_spin_μB": 0, "structure": "One Lu lies on a 7-fold site of Hf, with 7 O at 2.14 to 2.33 Å. One Si lies 0.49 Å from a 7-fold site of Hf, with 3 O at 1.76 to 1.79 Å. Those two atoms are 2.99 Å apart."}}, {"method": "HSE06", "charge": -4, "stable_for_fermi_levels_eV": null, "net_spin_μB": 1, "structure": "One Lu lies on a 7-fold site of Hf, with 7 O at 2.13 to 2.32 Å. One Si lies between the sites, with 2 O at 1.64 to 1.69 Å and 1 Hf at 2.74 Å. A 7-fold site of Hf is empty, 3.95 Å from the Lu and 1.71 Å from the Si. Those two atoms are 3.02 Å apart. Its largest moments, in μB, are 0.39 on Si.", "energy_eV": {"HSE06": 16099.551}, "of_which_Kumagai_Oba_correction_eV": 2.185}, {"method": "HSE06", "charge": -5, "stable_for_fermi_levels_eV": null, "net_spin_μB": 0, "structure": "One Lu lies on a 7-fold site of Hf, with 7 O at 2.14 to 2.31 Å. One Si lies between the sites, with 2 O at 1.68 to 1.73 Å and 2 Hf at 2.69 to 2.72 Å. A 7-fold site of Hf is empty, 3.91 Å from the Lu and 1.74 Å from the Si. Those two atoms are 3.05 Å apart.", "energy_eV": {"HSE06": 16105.248}, "of_which_Kumagai_Oba_correction_eV": 3.156}, {"method": "HSE06", "charge": -7, "stable_for_fermi_levels_eV": null, "net_spin_μB": 0, "structure": "One Lu lies on a 7-fold site of Hf, with 7 O at 2.13 to 2.33 Å. One Si lies 0.55 Å from a 7-fold site of Hf, with 3 O at 1.72 to 1.78 Å. Those two atoms are 3.45 Å apart.", "energy_eV": {"HSE06": 16118.416}, "of_which_Kumagai_Oba_correction_eV": 5.209}], "search": {"charges_tried": [-7, -6, -5, -4, -3, -2, -1, 0, 1, 2], "r2SCAN_relaxations_in_the_small_cell": 610, "r2SCAN_relaxations_in_the_main_cell": 73, "HSE06_relaxations": 47}, "host_crystal": {"lattice": "relaxed in r²SCAN", "primitive_cell_Å": ["5.1140 0.0000 -0.0063", "0.0000 5.1815 0.0000", "-0.8642 0.0000 5.2243"], "atoms_Å": ["Hf 0.8923 0.2168 1.5230", "Hf 3.3574 4.9648 3.6950", "Hf 3.7896 2.8075 1.0828", "Hf 0.4602 2.3740 4.1351", "O -0.1845 3.8465 2.7241", "O 4.4343 1.3350 2.4938", "O 4.0022 1.2557 5.1060", "O 0.2476 3.9258 0.1120", "O 1.6318 0.8613 3.4243", "O 2.6180 4.3202 1.7937", "O 2.1859 3.4521 4.4058", "O 2.0639 1.7294 0.8121"], "static_permittivity_in_r2SCAN_xx_yy_zz": [19.8, 18.3, 15.0], "supercells": {"small": {"atoms": 96, "nearest_image_Å": 10.6}, "main": {"atoms": 144, "nearest_image_Å": 12.4, "matrix": [[-1, 2, -1], [1, 2, 1], [2, -1, -1]], "k_point": [0.23, -0.23, -0.208]}, "large": {"atoms": 288, "nearest_image_Å": 15.9}}}, "notes_on_the_results": {"notes_with_values_in_HSE06_unless_they_name_another_method": ["Lu_Hf–Si_Hf(-2) has more electrons than such parts usually hold, near the conduction band, so some may be the host's own.", "Lu_Hf–Si_Hf(-3) has more electrons than such parts usually hold, near the conduction band, so some may be the host's own.", "Lu_Hf–Si_Hf(+1) has a state in which atoms of the host have joined or left their sites to take the further holes, which isn't counted. It would lie under the less positive charges for a Fermi level below 1.28 eV. The state that is given lies 1.13 eV above it.", "Lu_Hf–Si_Hf(+2) has a state in which atoms of the host have joined or left their sites to take the further holes, which isn't counted. It would lie under the less positive charges for a Fermi level below 0.79 eV.", "Lu_Hf(+2) has a state in which atoms of the host have joined or left their sites to take the further holes, which isn't counted. It would lie under the less positive charges for a Fermi level below 0.54 eV.", "Si_Hf(-2) has more electrons than such parts usually hold, near the conduction band, so some may be the host's own.", "In HSE06 the host traps a hole by itself, 0.10 eV from the band's edge, so a further one that a defect holds no more than 0.05 eV deeper isn't counted."]}, "run_times": ["search of many r²SCAN relaxations, four at a time, in the small cell, 12 runs (96 atoms): 1,822 to 5,476 s each on 16 vCPUs (AMD EPYC, Intel Xeon).", "r²SCAN relaxation, in the main cell, 75 runs: 70 to 492 s each on 8 vCPUs (AMD EPYC, Intel Xeon).", "HSE06 band edges, in the primitive cell (12 atoms): 17 s on 32 vCPUs (AMD EPYC).", "r²SCAN band edges, in the primitive cell, 2 runs (12 atoms): 8 to 42 s each on 32 vCPUs (AMD EPYC).", "HSE06 relaxation, in the main cell, 48 runs: 7 to 35 s each on one H100.", "r²SCAN relaxation, in the large cell: 94 s on 32 vCPUs (AMD EPYC).", "r²SCAN relaxation, in the large cell, 6 runs: 7 to 17 s each on one H100.", "PBE0 relaxation, in the main cell, 7 runs: 7 to 17 s each on one H100.", "PBE0 band edges, in the primitive cell (12 atoms): 15 s on 32 vCPUs (AMD EPYC)."]}